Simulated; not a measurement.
{"formula": "VWPd6", "space_group": "P-6m2", "property": "optical response and colour of a metal", "method": {"name": "r²SCAN", "program": "dft", "known_error": "In our tests on 21 metals, its reflectance near 633 nm missed the measured one by 4 percentage points in the median, but by 19 to 28 in copper, TiN and AuAl₂, and in an earlier test by 38 in VN."}, "notes": ["The spectrum is that of independent particles, without local fields or spin–orbit coupling. The free electrons' damping isn't calculated, but taken as 0.1 eV. The transitions between bands are smeared by 0.1 eV, and their lifetimes, which would smooth peaks and dips, are left out.", "A reflectance is a flat surface's at normal incidence, and the colour is that of its mirror reflection in daylight. They and ε are means over polarisations. The film is free-standing and has that mean ε, and the sunlight is AM1.5G. The sphere is far smaller than the wavelength, and a value for a range is a mean over photon energy.", "These are the figures of the magnetic order that is given, and can change much with that order. The plasma energy and colour can be far off if the moments are false.", "The lowest plasmon is taken as the first energy at which ε₁ rises through zero with an ε₂ under 2, or under 5 if that zero is sharp. The strongest peak of energy loss can lie far higher. Over 8 eV ε₁ often grazes zero, so the plasmon can be many eV wide, and another zero could have counted. Its energy hasn't been tested against measurement.", "The remaining notes are on the crystal's structure and ground state.", "r²SCAN can give a metal moments that are too large, or that the real one lacks, and can choose the wrong order."], "caution": "The crystal's structure or ground state is in some doubt; see the notes after the results.", "values": {"unscreened_plasma_energy_of_free_electrons_eV": 3.8, "least_unscreened_plasma_energy_over_polarisations_eV": 2.23, "polarisation_of_plasmon_and_onset": "across c", "lowest_plasmon_eV": 8.93, "interband_onset_eV": null, "reflectance_percent": {"450 nm": 65, "550 nm": 63, "633 nm": 62, "650 nm": 63}, "permittivity_at_633_nm": {"ε1": 1.5, "ε2": 33}, "interband_ε2": {"0.5 eV": 96, "0.75 eV": 43, "1 eV": 36, "1.25 eV": 39, "1.5 eV": 43, "2 eV": 32, "3 eV": 21, "5 eV": 6.6}, "colour_CIELAB": {"L*": 83, "a*": 0, "b*": -2, "C*": 2}, "sunlight_absorbed_by_an_opaque_piece_percent": 36, "daylight_through_a_10_nm_film_percent": 12, "width_of_hyperbolic_range_eV": 0.0, "absorption_of_a_small_sphere_in_water_um2_per_um3": {"400 to 700 nm": 9.0, "700 to 1350 nm": 3.1}, "mean_interband_ε2_from_800_to_2500_nm": 45}, "structure": {"cell": {"a": 5.473, "c": 4.539}, "sites": [["V", "1a", 0, 0, 0], ["W", "1d", "1/3", "2/3", 0.5], ["Pd", "3j", 0.4968, 0.5032, 0], ["Pd", "3k", 0.8356, 0.1644, 0.5]], "relaxed_in": "r²SCAN", "starting_structure": "a calculated one from the Open Quantum Materials Database"}, "ground_state": {"method": "r²SCAN", "program": "dft", "energy_above_hull_meV_per_atom": 49, "magnetic_order": "ferromagnetic", "kind_of_order_is_decided_in_this_method": false}, "notes_on_the_results": {"notes": ["The free electrons' plasma energy is 3.80 eV (4.4 across c and 2.2 along c). The plasmon is given for light polarised across c, where the crystal conducts best. That polarisation's ε₁ first rises through zero at 0.92 eV, but with an ε₂ of 40 that is too damped to count as a plasmon. The lowest zero that is sharp, or has little loss, is the plasmon at 8.93 eV.", "For light polarised across c, the ε₂ of the transitions between bands is already over 1 at 0.3 eV, the lowest energy that is looked at, so no onset is given. A clear window, in which it stays under 1 just above the plasmon, is looked for only where the plasmon lies under 5 eV.", "At 633 nm, by axis, ε is −5.8 + 31i across c and 16 + 36i along c. Depending on the polarisation, it reflects 64% across c and 59% along c, a contrast of 5 points.", "The absorption of a small sphere of it in water has no strong, clear peak between 0.5 and 5 eV, but rises to 74 μm² per μm³ by 5 eV. The sphere's plasmon needs ε₁ near −3.5 and a small ε₂.", "From 1.63 eV to 2.49 eV, ε₁ is negative for one polarisation and positive for another, and that is the widest of several such stretches. But to count as hyperbolic it has to be larger in size than ε₂ in both, and no such range is 0.05 eV wide. Within that stretch it comes nearest at 1.88 eV, where ε is −7.1 + 35i across c and 15 + 35i along c.", "The remaining notes are on the crystal's structure and ground state.", "The magnetic order is undecided, since the lowest states are too close to rank with confidence."]}, "run_times": {"this_property": ["r²SCAN single point with independent-particle optics (8 atoms, 12×12×12 k-mesh, 146 bands, k·p interpolation between the k-points, spin-polarised): 1.7 min on 16 vCPUs (AMD EPYC)."]}}